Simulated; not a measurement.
{"formula": "Mn(NH3)2F2", "space_group": "C2/m", "property": "magnetic ground state among collinear orders", "method": {"name": "r²SCAN+U+rVV10 (U = 1.7 eV on Mn)", "program": "dft", "known_error": "On oxides and halides with a U in our tests, it told rightly whether a magnet has a net moment or is an antiferromagnet in 158 of 184, missed measured ordered moments by 0.3 μB on average, and gave an order to 10 of 11 that really have none. Its competing phases and elements may have used any of our builds. Put on one zero, their energies agreed within 0.13 meV per atom in nine of ten, but about one magnetic run in fifty ended in another state."}, "notes": ["The moments are spins alone, and a site's is that within a sphere whose radius is about 0.4 of its atom's shortest bond.", "In our tests on oxides of divalent Mn or Ni, the gap in r²SCAN with a U was mostly too narrow, by up to 1.8 eV."], "caution": "Some of these results are doubtful; see the notes after them.", "values": {"magnetic_order": "antiferromagnetic", "kind_of_order_is_decided_in_this_method": true, "net_moment_μB_per_formula_unit": 0.0, "site_moments_μB": {"Mn": [4.28, -4.28], "F": [0.06, -0.06]}, "list_of_orders": [{"order": "the ground state's order (spins opposed in none of the Mn–Mn pairs at 3.33 Å and all at 5.24 Å)", "energy_meV_per_magnetic_atom": -0.7}, {"order": "spins opposed in none of the Mn–Mn pairs at 3.33 Å and half at 5.24 Å", "energy_meV_per_magnetic_atom": -0.5}, {"order": "parallel spins", "energy_meV_per_magnetic_atom": 0}, {"order": "spins opposed in half of the Mn–Mn pairs at 3.33 Å and half at 5.24 Å", "energy_meV_per_magnetic_atom": 0.6}, {"order": "spins opposed in all of the Mn–Mn pairs at 3.33 Å and none at 5.24 Å", "energy_meV_per_magnetic_atom": 1.0}]}, "structure": {"cell": {"a": 7.787, "b": 7.002, "c": 3.332, "beta": 99.67}, "sites": [["Mn", "2a", 0, 0, 0], ["N", "4i", 0.289, 0, 0.0699], ["H", "4i", 0.316, 0, 0.7826], ["H", "8j", 0.1479, 0.3831, 0.7912], ["F", "4h", 0, 0.1979, 0.5]], "relaxed_in": "r²SCAN+U+rVV10 (U = 1.7 eV on Mn)", "starting_structure": "a guess, made by putting other elements into another crystal's structure, and relaxing or resizing it with learned potentials"}, "ground_state": {"method": "r²SCAN+U+rVV10", "program": "dft", "energy_above_hull_meV_per_atom": 0}, "notes_on_the_results": {"notes": ["By their coarse meshes of k-points, the list's energies can be several meV off.", "Spins are parallel out to 3.33 Å, and opposed in all of the Mn–Mn pairs at 5.24 Å and in all at 5.84 Å. The spins form alternating (100) layers, 3.8 Å apart.", "This is the lowest state found from eight collinear starts. The list's distances and energies, per Mn, are from rougher runs with fewer k-points, on the structure relaxed from parallel spins. With the full k-points, and relaxed only where that promised a gain, this state lies 0.7 meV per Mn below parallel spins. Relaxing this order promised next to no gain, so its structure is the one to which the parallel start relaxed. The list leaves out further states, from +1.2 up."]}}